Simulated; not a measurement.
{"material": "amorphous Ti₄₁Sr₃₁Zr₂₈ oxide", "family": "amorphous high-κ oxides", "design": {"base": "Ti", "second": "Zr", "second_percent": 28, "third": "Sr", "third_percent": 31, "fourth": null, "fourth_percent": 0, "nitrogen": 0}, "nominal_atomic_percent": {"O": 62.83, "Sr": 11.52, "Ti": 15.24, "Zr": 10.41}, "method": "One cell of this glass, which learned potentials quenched from the melt and DFT then relaxed. One cell's values scatter about the glass's. Springs kept the hot anions from pairing. So fast a quench leaves more disorder than a real glass has, and the composition may really crystallise or unmix. VASP then calculated the cells in r²SCAN+rVV10 at one k-point, without spin. A cell counts as relaxed if no force is over 0.15 eV/Å. A learned potential proposes how the ions follow a strain or a field, and directions in which it slides are pinned. That can leave one cell's modulus a fifth too high. The moduli are Voigt's averages, an upper bound. Neighbours are counted within 1.32 times the cation's usual distance to its three nearest anions, and their means are over the cations. The mean bond length averages each kind of bond's median. The formation energy is from the elements' crystals and molecules, whose runs had their own cutoff and k-meshes, with no correction. The electrons' responses are plain r²SCAN's. The spectrum is of independent electrons on a finer mesh, with the empty bands raised by HSE06's shift. Tauc's line is fitted where α is 30,000 to 200,000 per cm, and no gap is given where it ends well below the cells' lowest transitions. The index is at 633 nm, from ε∞ in a finite field, with that spectrum's dispersion.", "check_against_measurements": {"summary": "Against measurements on dense films and bulk glasses of oxides and oxynitrides, this method's mean error, and its root-mean-square error in a change, were: density 1% low and 5% (45 cases); Young's modulus 18% low and 21% (29 cases); index 1% high and 3% (34 cases); dielectric constant κ 3% low and 37% (76 cases); Tauc gap 13% low and 23% (31 cases, and 1 with no value). Over amorphous materials of all sorts, they were 1% high and 2% for 50 bond lengths, and 1% high and 13% for 53 coordination numbers. No formation energy or thermal conductivity was compared.", "properties": {"density": {"bar": "met", "least_change_taken_as_resolved": "12%"}, "Young's modulus": {"bar": "missed, with an error in a change of 21% (23% among films), against a bar of 11% and 64% for predicting no change", "least_change_taken_as_resolved": "26%"}, "refractive index": {"bar": "missed, with an error in a change of 4.1% among films, against a bar of 3.5% and 19% for predicting no change", "least_change_taken_as_resolved": "7%"}, "dielectric constant κ": {"bar": "missed, with an error in a change of 37% (45% among films), against a bar of 15% and 90% for predicting no change", "least_change_taken_as_resolved": "57%"}, "Tauc gap": {"bar": "missed, with an error in a change of 23%, against a bar of 9% and 39% for predicting no change", "least_change_taken_as_resolved": "26%"}, "mean bond length": {"bar": "missed, with an error in a change of 2.7% among films, against a bar of 2% and 22% for predicting no change", "least_change_taken_as_resolved": "4%"}, "mean coordination number": {"bar": "missed, with an error in a change of 13% (15% among films), against a bar of 10% and 69% for predicting no change", "least_change_taken_as_resolved": "17%"}}}, "atoms_in_the_cell": {"O": 61, "Sr": 11, "Ti": 15, "Zr": 10}, "density_g_per_cm3": 4.531, "youngs_modulus_gpa": 93.928, "mean_coordination": 6.306, "mean_bond_length_angstrom": 2.212, "formation_energy_ev_per_atom": -3.472, "static_dielectric_constant": 18.328, "refractive_index": 2.092, "tauc_gap_ev": 4.634, "bulk_modulus_gpa": 80.389, "shear_modulus_gpa": 35.981, "electronic_dielectric_constant": 4.202, "hse06_gap_between_levels_at_gamma_ev": 4.544, "failures": [], "structure_from_the_learned_potential": {"cubic_cell_side_angstrom": 10.926, "positions_angstrom": {"O": [[7.305, 10.563, 6.125], [0.177, 1.569, 6.575], [3.333, 3.87, 3.266], [2.168, 7.894, 9.632], [4.963, 8.363, 10.04], [5.256, 10.088, 1.14], [4.192, 1.223, 9.911], [9.678, 2.169, 10.322], [3.776, 3.671, 0.36], [4.864, 8.344, 6.652], [2.937, 1.877, 7.684], [8.783, 10.732, 8.743], [0.891, 2.796, 2.935], [2.272, 8.878, 4.813], [6.166, 0.894, 3.8], [2.268, 7.505, 7.046], [5.9, 1.875, 7.506], [2.763, 8.613, 1.493], [3.814, 6.511, 0.637], [7.274, 5.555, 7.019], [8.265, 7.709, 10.061], [5.877, 7.49, 1.962], [8.482, 2.026, 7.691], [4.263, 9.953, 3.689], [6.047, 3.792, 9.642], [10.831, 8.808, 6.358], [6.91, 1.798, 0.015], [0.197, 3.162, 8.439], [4.063, 6.419, 8.313], [0.211, 6.223, 4.888], [2.783, 6.145, 4.8], [9.847, 4.844, 0.396], [3.314, 10.077, 8.43], [2.944, 0.595, 2.148], [2.024, 2.891, 5.325], [1.275, 5.574, 2.228], [6.193, 3.895, 3.803], [6.01, 10.538, 8.609], [7.131, 8.923, 4.173], [8.08, 6.062, 4.352], [0.963, 0.332, 4.214], [0.043, 6.436, 8.254], [7.716, 3.424, 5.644], [0.432, 0.125, 8.898], [8.467, 4.303, 9.016], [1.613, 5.325, 10.179], [4.346, 0.213, 6.216], [8.91, 10.085, 1.768], [5.628, 6.593, 4.539], [10.617, 3.823, 4.871], [5.09, 4.611, 6.273], [10.719, 7.584, 0.431], [2.048, 4.724, 7.295], [1.309, 2.326, 0.312], [0.092, 8.632, 3.404], [0.617, 10.149, 1.384], [9.387, 1.418, 4.139], [8.376, 3.06, 2.099], [7.35, 5.424, 0.549], [4.915, 2.057, 1.739], [8.68, 7.328, 2.069]], "Sr": [[10.346, 8.709, 8.856], [9.74, 5.11, 6.705], [10.224, 1.271, 1.671], [1.769, 10.585, 6.581], [5.078, 5.051, 2.043], [9.743, 5.095, 2.924], [4.438, 2.536, 5.24], [2.227, 10.778, 10.573], [9.322, 9.961, 4.777], [7.273, 10.147, 10.755], [6.299, 6.309, 9.318]], "Ti": [[1.628, 2.9, 7.14], [7.07, 7.373, 3.409], [4.501, 0.615, 8.119], [4.531, 8.187, 0.948], [7.364, 0.474, 7.683], [4.884, 0.302, 2.441], [1.759, 6.173, 8.411], [8.839, 6.585, 0.379], [3.709, 8.254, 8.65], [10.229, 8.885, 1.789], [10.088, 1.348, 8.616], [6.697, 5.094, 5.216], [1.069, 7.695, 5.507], [5.113, 2.504, 10.731], [0.168, 2.032, 4.689]], "Zr": [[0.32, 3.754, 10.325], [1.601, 4.67, 4.137], [7.073, 3.578, 7.728], [1.805, 6.763, 0.731], [1.958, 9.871, 3.113], [5.471, 9.758, 5.338], [7.56, 2.377, 3.804], [8.004, 3.515, 10.847], [2.741, 2.643, 1.812], [4.126, 6.43, 6.183]]}}, "structure_relaxed_by_dft": {"cubic_cell_side_angstrom": 10.937, "positions_angstrom": {"O": [[7.309, 10.59, 6.128], [0.187, 1.562, 6.59], [3.341, 3.862, 3.283], [2.158, 7.899, 9.64], [4.955, 8.37, 10.056], [5.249, 10.097, 1.137], [4.19, 1.245, 9.913], [9.693, 2.17, 10.337], [3.792, 3.699, 0.375], [4.873, 8.376, 6.626], [2.946, 1.879, 7.693], [8.802, 10.735, 8.749], [0.898, 2.785, 2.947], [2.277, 8.883, 4.824], [6.161, 0.877, 3.807], [2.265, 7.508, 7.048], [5.908, 1.879, 7.505], [2.758, 8.609, 1.502], [3.823, 6.519, 0.645], [7.282, 5.546, 7.033], [8.268, 7.715, 10.076], [5.886, 7.505, 1.969], [8.499, 2.022, 7.706], [4.246, 9.977, 3.684], [6.07, 3.796, 9.649], [10.847, 8.823, 6.366], [6.911, 1.797, 0.022], [0.199, 3.149, 8.455], [4.073, 6.441, 8.301], [0.207, 6.232, 4.874], [2.784, 6.156, 4.799], [9.856, 4.856, 0.406], [3.331, 10.086, 8.436], [2.94, 0.596, 2.146], [2.026, 2.877, 5.336], [1.292, 5.56, 2.226], [6.195, 3.883, 3.821], [6.025, 10.567, 8.634], [7.144, 8.923, 4.186], [8.084, 6.057, 4.355], [0.959, 0.327, 4.21], [0.036, 6.447, 8.258], [7.727, 3.427, 5.65], [0.44, 0.121, 8.917], [8.499, 4.301, 9.032], [1.611, 5.328, 10.175], [4.345, 0.218, 6.225], [8.926, 10.099, 1.774], [5.637, 6.595, 4.527], [10.636, 3.823, 4.875], [5.084, 4.634, 6.265], [10.735, 7.585, 0.438], [2.017, 4.732, 7.278], [1.319, 2.339, 0.317], [0.091, 8.642, 3.405], [0.622, 10.159, 1.376], [9.394, 1.423, 4.151], [8.383, 3.059, 2.101], [7.352, 5.426, 0.562], [4.912, 2.064, 1.737], [8.684, 7.333, 2.078]], "Sr": [[10.355, 8.713, 8.876], [9.751, 5.128, 6.696], [10.245, 1.274, 1.671], [1.781, 10.593, 6.594], [5.085, 5.066, 2.074], [9.749, 5.099, 2.932], [4.438, 2.541, 5.254], [2.231, 10.807, 10.577], [9.333, 9.975, 4.782], [7.273, 10.155, 10.771], [6.289, 6.313, 9.346]], "Ti": [[1.625, 2.894, 7.149], [7.085, 7.373, 3.415], [4.517, 0.629, 8.126], [4.531, 8.197, 0.958], [7.382, 0.468, 7.699], [4.879, 0.308, 2.435], [1.753, 6.175, 8.406], [8.838, 6.585, 0.388], [3.701, 8.263, 8.665], [10.251, 8.901, 1.786], [10.107, 1.352, 8.618], [6.696, 5.088, 5.228], [1.066, 7.704, 5.507], [5.111, 2.527, 10.738], [0.172, 2.03, 4.69]], "Zr": [[0.313, 3.76, 10.338], [1.604, 4.674, 4.149], [7.102, 3.578, 7.741], [1.806, 6.762, 0.724], [1.962, 9.875, 3.115], [5.486, 9.795, 5.321], [7.564, 2.369, 3.806], [8.014, 3.506, 10.865], [2.747, 2.647, 1.82], [4.14, 6.464, 6.168]]}}, "run_times": ["melt and quench on the learned potential PET-MAD-S 1.6 (with VASP's single points, to correct its pressure), 6 runs (97 to 102 atoms): 7,064 to 11,314 s each on 4 vCPUs (AMD EPYC).", "r²SCAN+rVV10 relaxation in VASP, 6 runs (97 to 102 atoms): 331 to 3,085 s each on 16 vCPUs (AMD EPYC, Intel Xeon).", "r²SCAN response to a field in VASP, 4 runs (97 to 102 atoms): 992 to 2,251 s each on 16 vCPUs (AMD EPYC, Intel Xeon).", "r²SCAN+rVV10 force constants in VASP, 4 runs (97 to 102 atoms): 685 to 1,008 s each on 16 vCPUs (AMD EPYC, Intel Xeon).", "r²SCAN+rVV10 elastic constants in VASP, 6 runs (97 to 102 atoms): 1,015 to 1,769 s each on 16 vCPUs (AMD EPYC, Intel Xeon).", "HSE06 levels in VASP, 4 runs (97 to 102 atoms): 234 to 535 s each on 16 vCPUs (AMD EPYC, Intel Xeon).", "r²SCAN optical spectrum in VASP, 4 runs (97 to 102 atoms): 687 to 1,266 s each on 16 vCPUs (AMD EPYC, Intel Xeon)."]}